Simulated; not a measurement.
{"formula": "MgB12C2", "space_group": "Imma", "property": "point defect", "of": {"defect": "B vacancy", "site": ["B", "8h", 0, 0.0936, 0.6814]}, "method": {"name": "HSE06 supercell at one k-point, with the atoms held where r²SCAN left them after a search in PBEsol, and corrected for its size", "program": "VASP 6.6.1, with our DFT code for the band gap and the permittivities, and pydefect 0.10.1 for the correction"}, "notes": ["Each charge's spin was chosen at a k-point that splits degenerate levels, and in PBEsol unless another came close there, so a higher one may be the true one.", "The remaining notes are on the crystal's structure and ground state.", "The gap in r²SCAN is typically 20 to 30% too narrow, by our tests."], "caution": "Some of these results are doubtful; see the notes after them.", "values": {"host_band_gap_eV": 2.94, "stable_charges": [2, 1, 0, -1, -2], "further_charges_may_be_stable": true, "transition_levels": [{"charges": "+2/+1", "above_valence_band_eV": 0.37, "below_conduction_band_eV": 2.57}, {"charges": "+1/0", "above_valence_band_eV": 0.87, "below_conduction_band_eV": 2.07}, {"charges": "0/-1", "above_valence_band_eV": 1.78, "below_conduction_band_eV": 1.16}, {"charges": "-1/-2", "above_valence_band_eV": 2.43, "below_conduction_band_eV": 0.51}]}, "structure": {"cell": {"a": 5.603, "b": 9.802, "c": 7.916}, "sites": [["Mg", "4e", 0, 0.25, 0.1379], ["B", "8h", 0, 0.0936, 0.6814], ["B", "8h", 0, 0.1671, 0.4794], ["B", "16j", 0.1615, 0.0641, 0.3396], ["B", "16j", 0.2396, 0.085, 0.948], ["C", "8h", 0, 0.1619, 0.871]], "relaxed_in": "r²SCAN", "starting_structure": "a calculated one from the Materials Project"}, "ground_state": {"method": "r²SCAN", "program": "our DFT code", "energy_above_hull_meV_per_atom": 0, "magnetic_order": "none"}, "notes_on_the_results": {"notes": ["Charges from +3 to −3 were calculated, in a supercell of 120 atoms whose images lie 9.7 Å apart. There, at one mean-value k-point, away from Γ, VASP relaxed 19 defect structures with PBEsol, and then, with r²SCAN, the best at each charge that the defect held. A relaxation stops, often at its first step in the second functional, once it is predicted to gain under 4 meV more in the first or 8 meV in the second, and that gain is counted. One that runs out of steps may have up to 50 meV left. The size correction (after Kumagai and Oba) uses a static permittivity of 10.1 to 14.4 by axis. Of three sites it is on the one that is lowest at a charge of +1, by 0.40 and 0.68 eV in PBEsol. Its other charges were started only there, and on another site its levels may differ. Of the four sites that B has, only three were calculated.", "VASP then ran HSE06 on seven of the defect's structures and on the perfect cell, with the atoms held. Those are the states that were stable in r²SCAN or might become so, and the hybrid hasn't tested any other charge. The valence-band top is the perfect cell's highest level, moved by r²SCAN's step from its k-point to the true top, and the gap of 2.9 eV is HSE06's by our DFT code.", "As the Fermi level rises through the gap, the defect's charge seems to go from +2 to +1, then 0, then −1, then −2. (+2/+1) lies 0.37 eV above the valence-band top and 2.57 eV below the conduction-band bottom. (+1/0) lies 0.87 eV above the valence-band top and 2.07 eV below the conduction-band bottom. (0/−1) lies 1.78 eV above the valence-band top and 1.16 eV below the conduction-band bottom. (−1/−2) lies 2.43 eV above the valence-band top and 0.51 eV below the conduction-band bottom.", "Counting from the valence-band top, the study from r²SCAN's energies, in the same gap, has (+3/+2) at 0.03 eV; (+2/+1) at 0.52 eV; (+1/0) at 1.04 eV; (0/−1) at 1.84 eV; (−1/−2) at 2.53 eV. Not all of that study's levels are settled.", "At a charge of +1, its nearest C (at first 1.64 Å away) moves about 0.35 Å outwards, and its 5 nearest B (at first 1.75 to 1.80 Å away) move about 0.05 Å outwards. At a charge of 0, with one unpaired electron and 49% of the atoms' spin on one C, its nearest C (at first 1.64 Å away) moves about 0.35 Å outwards, and its 5 nearest B (at first 1.75 to 1.80 Å away) move about 0.05 Å outwards. At a charge of +2, with one unpaired electron and 50% of the atoms' spin on one C and three B, its nearest C (at first 1.64 Å away) moves about 0.3 Å outwards, and its 5 nearest B (at first 1.75 to 1.80 Å away) move about 0.05 Å outwards. At a charge of −1, with two unpaired electrons, its nearest C (at first 1.64 Å away) moves about 0.35 Å outwards, and its 5 nearest B (at first 1.75 to 1.80 Å away) move by under 0.05 Å on average. At a charge of −2, with one unpaired electron and 46% of the atoms' spin on one C, its nearest C (at first 1.64 Å away) moves about 0.35 Å outwards, and its 5 nearest B (at first 1.75 to 1.80 Å away) move by under 0.05 Å on average.", "The study in r²SCAN has these doubts, which the hybrid hasn't tested. A separate search, for the crystal's doping limits, found this defect lower, with a formation energy at the valence-band top of 5.68 eV at a charge of −1, though perhaps on another site. So a stable charge or a level may be missing or wrong here.", "In r²SCAN another spin lay about as low at a charge of +1. The hybrid wasn't run with that spin, so such a charge may be more stable than it seems here.", "HSE06 often makes so wide a gap too narrow, by a few tenths of an eV or, in the widest, by over 2 eV, so levels may lie further from one edge or both than is given, and one just inside the true gap may be missed."], "on_the_method": {"known_error": "This sort of defect wasn't checked systematically, but donors' levels deeper than 0.1 eV were 0.3 eV from measured ones on average, and anion vacancies' 0.5 eV."}}, "run_times": {"this_property": ["Our DFT code, r²SCAN single point (30 atoms, 45 k-points): 6 s on 4 vCPUs (AMD EPYC).", "Our DFT code, HSE06 single point with band energies (30 atoms, 45 k-points, bands at 8 k-points): 70 s on 16 vCPUs (AMD EPYC).", "Our DFT code, r²SCAN single point with band energies (30 atoms, 75 k-points, bands at 4 k-points): 7 s on 4 vCPUs (AMD EPYC).", "Our DFT code, r²SCAN DFPT Γ-point phonons, permittivity and Born charges with their ground state (30 atoms, 75 k-points, further k-points of its own for the field's response): 52 s on 16 vCPUs (AMD EPYC).", "pydefect, finite-size charge corrections, 30 runs: 2 to 4 s each on 4 vCPUs (AMD EPYC), summing to 86 s.", "Its runs, timed or not, include those on the perfect crystal, and the semilocal search for the defect's structures."]}}